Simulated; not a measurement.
{"formula": "FeB", "space_group": "Pnma", "property": "the elastic constants, and the bulk, shear and Young's moduli", "method": {"name": "small strains, starting from the crystal as relaxed in revPBE+D3", "program": "our DFT code", "run_in": "revPBE+D3", "as_run": ["Our DFT code strained the relaxed crystal, in revPBE+D3."], "in_general": "The cell is strained slightly along each independent direction, its atoms are relaxed, and the elastic constants are read from the stresses, in the ground state's own method and magnetic order. The moduli are Hill's means for a dense polycrystal at 0 K. They say how a perfect crystal gives at first, and nothing of when it yields or breaks. Our DFT code, VASP or ABINIT gives the forces and stresses, and our own scripts fit the constants to them. Outside our DFT code they also relax the atoms, and they correct VASP's stress for its cutoff."}, "notes": ["Our DFT code strained the relaxed crystal, in revPBE+D3."], "structure": {"cell": {"a": 5.332, "b": 2.918, "c": 3.955}, "sites": [["Fe", "4c", 0.1773, 0.25, 0.1209], ["B", "4c", 0.035, 0.25, 0.6204]], "relaxed_in": "revPBE+D3", "starting_structure": "a measured one from the Crystallography Open Database"}, "values": {"bulk_modulus_in_GPa": 311, "shear_modulus_in_GPa": 155, "Young's_modulus_in_GPa": 399}, "notes_on_the_results": {"notes": ["Elastic constants in GPa (atoms relaxed under strains of about 2%, x along a and y in the plane of a and b): C₁₁ = 403, C₁₂ = 273, C₁₃ = 200, C₂₂ = 467, C₂₃ = 221, C₃₃ = 559, C₄₄ = 227, C₅₅ = 135, C₆₆ = 227.", "A polycrystal, by Hill's mean: bulk modulus 311 GPa, shear modulus 155 GPa, Young's modulus 399 GPa, Poisson's ratio 0.29."]}, "run_times": {"this_calculation": ["Our DFT code, revPBE+D3 relaxation in a fixed cell for the elastic constants, 7 runs (8 atoms, 5,083 k-points, spin-polarised): from 31 s (1 step) to 2.5 min (4 steps) on 16 vCPUs (AMD EPYC), summing to 11 min."]}}